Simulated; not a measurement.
{"formula": "C24H8", "space_group": "Cmc2_1", "property": "orbital make-up of the electronic states", "method": {"name": "r²SCAN+rVV10, with Löwdin's projections of the states", "program": "our DFT code", "known_error": "In our tests on 61 crystals, our DFT code and VASP agreed within 0.05 eV on a centre and 1 point on a share nine times in ten, but another choice of orbitals often changes a share by 10 to 60% of itself, and typically moves a centre by 0.1 eV, or by 0.3 for an early metal's d and 0.7 for a metal's p."}, "notes": ["Our DFT code projects the states on free atoms' orbitals, made orthogonal by Löwdin's method, and our own script averages over energy, so counts and shares are approximate.", "A shell's centre is the mean energy of the middle 80% of its filled states, over all its element's atoms, and its marks are the means around their 10% and 90% points. Its count includes its share of the bonds, so a formally empty shell has one too.", "Energies are from the valence-band top, and states are counted down to −12 eV, or −17 for C 2p. A shell may have gaps between its marks, so its centre is a mean and needn't be a level. Weight in a distant band can pull a mark far out, and the centre too.", "The shares of the highest filled and the lowest empty state are means over any states that are degenerate with them. Those within 0.3 eV can differ, since a flatter band nearby can outweigh that state.", "The rest of the states lies in shells that aren't named, such as most elements' outer s, or in no orbital, as between the atoms."], "caution": "The crystal's structure or ground state is in some doubt; see the notes after the results.", "structure": {"cell": {"a": 20.834, "b": 8.041, "c": 9.441}, "sites": [["C", "8b", 0.0327, 0.1206, 0], ["C", "8b", 0.0327, 0.3557, 0.4885], ["C", "8b", 0.0712, 0.1202, 0.1201], ["C", "8b", 0.071, 0.462, 0.4091], ["C", "8b", 0.1081, 0.118, 0.2212], ["C", "8b", 0.1077, 0.4494, 0.8413], ["C", "8b", 0.1492, 0.1123, 0.3299], ["C", "8b", 0.149, 0.3512, 0.7721], ["C", "8b", 0.1884, 0.2621, 0.7127], ["C", "8b", 0.188, 0.1043, 0.427], ["C", "8b", 0.2364, 0.1606, 0.6581], ["C", "8b", 0.2361, 0.0876, 0.5279], ["H", "8b", 0.0572, 0.1193, 0.8984], ["H", "8b", 0.0575, 0.266, 0.5551], ["H", "8b", 0.2225, 0.3619, 0.2263], ["H", "8b", 0.2229, 0.4895, -0.0003]], "relaxed_in": "r²SCAN+rVV10", "starting_structure": "a measured one from the Crystallography Open Database"}, "values": {"filled_shells": {"C 2p": {"electrons_per_atom": 3.1, "centre_eV": -5.85, "lower_mark_eV": -12.7, "upper_mark_eV": -1.2}, "H 1s": {"electrons_per_atom": 0.6, "centre_eV": -6.44, "lower_mark_eV": -9.5, "upper_mark_eV": -3.4}}, "shares_within_0.3_eV_of_the_valence_band_top_percent": {"C 2p": 99, "H 1s": 1, "the rest": 1}, "shares_within_0.3_eV_of_the_conduction_band_bottom_percent": {"C 2p": 98, "the rest": 2}, "shares_of_the_highest_filled_state_percent": {"C 2p": 99, "H 1s": 1, "the rest": 1}, "shares_of_the_lowest_empty_state_percent": {"C 2p": 98, "the rest": 2}}, "ground_state": {"method": "r²SCAN+rVV10", "program": "our DFT code", "energy_above_hull_meV_per_atom": 692, "magnetic_order": "none"}, "notes_on_the_results": {"notes": ["The remaining notes are on the crystal's structure and ground state.", "Another structure of this formula, one from the Materials Project in space group P2_1/m, whose strongest bonds, judged by their lengths, form chains, lies 563 meV per atom below the crystal.", "In our tests on crystals of molecules, so narrow a gap in r²SCAN+rVV10 was typically 25 to 40% narrower than HSE06's, which may itself be too narrow."]}, "run_times": {"this_property": ["Our DFT code, r²SCAN+rVV10 single point with density of states (64 atoms, 48 k-points, 384-point k-mesh for the density of states): 11 min on 16 vCPUs (Intel Xeon)."]}}